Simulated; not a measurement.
{"formula": "Mg3As2", "space_group": "Ia-3", "property": "relaxed structure and formation energy", "method": {"name": "r²SCAN", "program": "dft", "known_error": "On compounds other than oxides and halides in our tests, it missed measured formation enthalpies by 0.06 eV per atom and volumes by 1.6% on average. Its competing phases and elements may have used any of our builds. Put on one zero, their energies agreed within 0.13 meV per atom in nine of ten, but about one magnetic run in fifty ended in another state."}, "notes": ["A learned potential took the relaxation's first steps, and DFT finished it. No distortion of lower symmetry was looked for, except any that an order of spins or orbitals brings, so the crystal may be unstable against one.", "The hull is built from a list of measured and predicted phases of these elements, in the same method. Most of those were relaxed by a learned potential and then loosely by DFT, which in a few left the potential's cell as it was.", "A label such as As1 counts that element's sites, in the structure's order.", "The formation energy is relative to hcp Mg and black As (not its usual form).", "The gap in r²SCAN is typically 20 to 30% too narrow, by our tests."], "values": {"formation_energy_eV_per_atom": -0.794, "energy_above_hull_meV_per_atom": 0, "cohesive_energy_eV_per_atom": 2.97, "band_gap_eV": 1.86, "gap_is_direct": true, "least_direct_gap_eV": 1.86, "density_g_per_cm3": 3.13, "volume_Å3_per_atom": 23.62, "magnetic_order": "none", "dimensions_of_bonding": 3, "is_polar": false, "nearest_neighbours_Å": {"Mg–As": 2.61}, "neighbours": {"Mg": "4 As (1 at 2.61, 2 at 2.66 and 1 at 2.71 Å) [MgAs₄ tetrahedron, angles 102 to 121°]", "As1": "6 Mg at 2.66 Å", "As2": "6 Mg (2 at 2.61, 2 at 2.66 and 2 at 2.71 Å)"}, "shortest_distances_of_other_pairs_Å": {"Mg–Mg": 3.31}, "lowest_mixture_of_other_formulas": [{"formula": "Mg4As3", "space_group": "I-43d", "share_of_atoms": 0.7, "formation_energy_eV_per_atom": -0.583, "structure_is_by_analogy": true}, {"formula": "Mg2As", "space_group": "I4/mmm", "share_of_atoms": 0.3, "formation_energy_eV_per_atom": -0.535, "structure_is_by_analogy": true}], "energy_above_that_mixture_meV_per_atom": -226}, "measured": ["Measured at an unlisted temperature: a = 12.330 Å (Zeitschrift für Physikalische Chemie, Abteilung B: Chemie der Elementarprozesse, Aufbau der Materie 21, 138, 1933; COD 1011347). Cells that old were often given in kX units, and so may be 0.2% too short. The relaxed volume is 0.8% larger. Only the cell is compared, since that entry's coordinates are uncertain.", "Measured: band gap 2.6 eV (cubic).", "Measured: density 3.148 g/cm³ (Mn2O3 type).", "Measured: density 3.148 g/cm³ (cubic, 298 K).", "Measured: formation enthalpy -421 kJ/mol, or -0.873 eV/atom (cubic).", "Measured: formation enthalpy -421 kJ/mol (cubic).", "Measured: volume 23.43 Å³/atom (diffraction)."], "structure": {"cell": {"a": 12.362}, "sites": [["Mg", "48e", 0.105, 0.1357, 0.6295], ["As", "8a", 0, 0, 0], ["As", "24d", 0.2722, 0, 0.25]], "relaxed_in": "r²SCAN", "before_relaxation": {"source": "a calculated one from the Materials Project", "space_group": "Ia-3", "cell": {"a": 12.362}, "sites": [["Mg", "48e", 0.1053, 0.1358, 0.6289], ["As", "8a", 0, 0, 0], ["As", "24d", 0.272, 0, 0.25]]}}, "notes_on_the_results": {"notes": ["Through its 4 As, Mg shares edges with 4 Mg, and corners with 12 Mg (Mg–As–Mg 95 to 180°).", "Another structure of this formula, one built by analogy with a form of Zn₃As₂, in space group P4_2/nmc, lies 18 meV per atom above the crystal.", "The relaxed crystal is itself among the listed phases, one from the Materials Project, and the Materials Project or the COD lists a sample in its space group.", "No moments survive from a start with parallel spins.", "The band gap is direct, at Γ."]}, "run_times": {"relaxation_and_ground_state": ["The learned potential PET-MAD, first guess at the structure, which DFT may not use (40 atoms): 16 s on 4 vCPUs (Intel Xeon).", "r²SCAN single point, 2 runs (40 atoms): 12 s (4×4×4 k-mesh) and 16 s (3×3×3 k-mesh, spin-polarised) on 16 vCPUs (AMD EPYC).", "r²SCAN relaxation (40 atoms, 3×3×3 k-mesh, 4 steps): 13 s on 16 vCPUs (AMD EPYC).", "r²SCAN single point with band energies, 2 runs (40 atoms, 3×3×3 k-mesh): 8 s (bands at 2 k-points) and 17 s (bands at 8 k-points) on 16 vCPUs (AMD EPYC).", "Together these used 19 vCPU-minutes."]}}